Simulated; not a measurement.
{"formula": "C19H14Au2Cl2NP", "space_group": "P-1", "property": "relaxed structure and formation energy", "method": {"name": "r²SCAN+rVV10", "program": "dft", "known_error": "On molecular and organic crystals with hydrogen in our tests, none with a Hubbard U, it put 14 formation energies 0.1 eV per atom below their measured enthalpies, and made volumes 5% too small, on average. Its competing phases and elements may have used any of our builds. Put on one zero, their energies agreed within 0.13 meV per atom in nine of ten, but about one magnetic run in fifty ended in another state."}, "notes": ["The values with spin–orbit coupling rest on a further run, with no atom moved. All the others leave it out.", "The hull is built from a list of measured and predicted phases of these elements, in the same method. Most of those were relaxed by a learned potential and then loosely by DFT, which in a few left the potential's cell as it was.", "In our tests the cohesive energies of 22 transition metals missed by 0.4 eV per atom on average, and a compound carries its elements' errors in proportion.", "The formation energy leaves out zero-point energy, which matters with so much hydrogen.", "The cohesive energy is relative to free atoms, and not to free molecules.", "An organic compound can lie far above the hull and still keep, since its bonds change only over high barriers.", "The groups are judged by their atoms' distances, and leave out bonds to metals.", "A label such as H1 counts that element's sites, in the structure's order.", "The formation energy is relative to N₂ molecules, H₂ molecules, fcc Au, graphite, black P (measured enthalpies usually start from red P or else from white P, which lies higher) and Cl₂ molecules.", "Our list of phases has no other structure of this formula, so none was compared.", "In a crystal of molecules, the gap in r²SCAN+rVV10 was typically 35 to 45% narrower than by G₀W₀ in our tests."], "structure": {"cell": {"a": 9.596, "b": 9.648, "c": 10.428, "alpha": 79.21, "beta": 80.53, "gamma": 81.98}, "sites": [["N", "2i", 0.0031, 0.2711, 0.4504], ["H", "2i", 0.0627, 0.0557, 0.1242], ["H", "2i", 0.0943, 0.0696, 0.6284], ["H", "2i", 0.1156, 0.2476, 0.9108], ["H", "2i", 0.1466, 0.532, 0.818], ["H", "2i", 0.1674, 0.0222, 0.8858], ["H", "2i", 0.3082, 0.8934, 0.5909], ["H", "2i", 0.2885, 0.2475, 0.7074], ["H", "2i", 0.3776, 0.6124, 0.8224], ["H", "2i", 0.3753, 0.0838, 0.1833], ["H", "2i", 0.3886, 0.8587, 0.858], ["H", "2i", 0.3927, 0.6448, 0.0958], ["H", "2i", 0.4328, 0.3604, 0.1074], ["H", "2i", 0.4478, 0.9037, 0.3691], ["H", "2i", 0.4671, 0.6935, 0.2975], ["Au", "2i", 0.1285, 0.5436, 0.2068], ["Au", "2i", 0.2518, 0.5127, 0.4809], ["C", "2i", 0.0271, 0.7314, 0.849], ["C", "2i", 0.033, 0.8702, 0.8672], ["C", "2i", 0.0951, 0.6475, 0.5255], ["C", "2i", 0.1202, 0.1747, 0.4277], ["C", "2i", 0.1514, 0.6386, 0.8349], ["C", "2i", 0.1581, 0.0711, 0.5323], ["C", "2i", 0.163, 0.9146, 0.8718], ["C", "2i", 0.1982, 0.1825, 0.3005], ["C", "2i", 0.2237, 0.2688, 0.9108], ["C", "2i", 0.2643, 0.3008, 0.0233], ["C", "2i", 0.2769, 0.9741, 0.5103], ["C", "2i", 0.2816, 0.6843, 0.838], ["C", "2i", 0.2872, 0.8223, 0.8564], ["C", "2i", 0.3152, 0.0822, 0.281], ["C", "2i", 0.321, 0.2698, 0.7957], ["C", "2i", 0.3551, 0.9798, 0.3852], ["C", "2i", 0.4027, 0.3329, 0.0202], ["C", "2i", 0.4584, 0.302, 0.793], ["C", "2i", 0.4996, 0.3318, 0.906], ["P", "2i", 0.14, 0.3214, 0.1704], ["Cl", "2i", 0.1169, 0.7823, 0.2163], ["Cl", "2i", 0.437, 0.3498, 0.428]], "relaxed_in": "r²SCAN+rVV10", "before_relaxation": {"source": "a measured one from the Crystallography Open Database", "space_group": "P-1", "cell": {"a": 9.738, "b": 9.838, "c": 10.857, "alpha": 77.74, "beta": 78.09, "gamma": 80.73}, "sites": [["N", "2i", 0.0011, 0.2759, 0.4487], ["H", "2i", 0.051, 0.063, 0.1399], ["H", "2i", 0.103, 0.0719, 0.6085], ["H", "2i", 0.138, 0.2376, 0.93], ["H", "2i", 0.149, 0.5519, 0.8291], ["H", "2i", 0.1574, 0.0087, 0.874], ["H", "2i", 0.2958, 0.9105, 0.5702], ["H", "2i", 0.2985, 0.2507, 0.7357], ["H", "2i", 0.3579, 0.6322, 0.8342], ["H", "2i", 0.361, 0.0831, 0.1974], ["H", "2i", 0.3622, 0.8533, 0.8589], ["H", "2i", 0.4133, 0.6499, 0.0946], ["H", "2i", 0.4229, 0.3556, 0.092], ["H", "2i", 0.4234, 0.9127, 0.3665], ["H", "2i", 0.4718, 0.7042, 0.2684], ["Au", "2i", 0.1191, 0.5375, 0.2037], ["Au", "2i", 0.2513, 0.5072, 0.4818], ["C", "2i", 0.0272, 0.7351, 0.8435], ["C", "2i", 0.0315, 0.8743, 0.8564], ["C", "2i", 0.0914, 0.6441, 0.5261], ["C", "2i", 0.1194, 0.1752, 0.4241], ["C", "2i", 0.1495, 0.6442, 0.8366], ["C", "2i", 0.1555, 0.0739, 0.5264], ["C", "2i", 0.1553, 0.9177, 0.8635], ["C", "2i", 0.1955, 0.1821, 0.2999], ["C", "2i", 0.2271, 0.264, 0.9238], ["C", "2i", 0.2639, 0.2997, 0.0289], ["C", "2i", 0.269, 0.9786, 0.5029], ["C", "2i", 0.274, 0.6928, 0.8411], ["C", "2i", 0.277, 0.8246, 0.855], ["C", "2i", 0.3088, 0.0824, 0.2795], ["C", "2i", 0.3241, 0.2677, 0.8085], ["C", "2i", 0.3462, 0.9801, 0.3809], ["C", "2i", 0.398, 0.3321, 0.0217], ["C", "2i", 0.4608, 0.2978, 0.8058], ["C", "2i", 0.4958, 0.3296, 0.9094], ["P", "2i", 0.1359, 0.3179, 0.1723], ["Cl", "2i", 0.1039, 0.769, 0.2142], ["Cl", "2i", 0.4323, 0.3446, 0.4314]]}}, "values": {"formation_energy_eV_per_atom": -0.003, "energy_above_hull_meV_per_atom": 233, "cohesive_energy_eV_per_atom": 5.07, "band_gap_eV": 3.14, "gap_is_direct": false, "least_direct_gap_eV": 3.19, "density_g_per_cm3": 2.69, "volume_Å3_per_atom": 11.92, "magnetic_order": "none", "formation_energy_with_spin_orbit_eV_per_atom": -0.002, "band_gap_with_spin_orbit_eV": 3.04, "least_direct_gap_with_spin_orbit_eV": 3.09, "covalent_groups_of_non_metals_per_formula_unit": {"C19H14NP": 1}, "dimensions_of_bonding": 0, "is_polar": false, "nearest_neighbours_Å": {"H–C": 1.08, "N–C": 1.16, "C–C": 1.39, "C–P": 1.8, "Au–C": 1.9, "Au–P": 2.23, "Au–Cl": 2.27}, "neighbours": {"N": "2 C at 1.16 and 1.37 Å (177° apart)", "H1, H2, H3, H4, H5, H6, H7, H8, H9, H10, H11, H12, H13 and H14": "1 C at 1.08 to 1.09 Å", "Au1": "1 P at 2.23 Å and 1 Cl at 2.31 Å (P–Au–Cl 173°)", "Au2": "1 C at 1.90 Å and 1 Cl at 2.27 Å (C–Au–Cl 179°)", "C1, C8 and C10": "2 C at 1.39 to 1.41 Å (118 to 120° apart) and 1 P at 1.80 to 1.82 Å", "C2, C5, C6, C7, C9, C11, C12, C13, C14, C15, C16, C17, C18 and C19": "1 H at 1.08 to 1.09 Å and 2 C at 1.39 to 1.40 Å (C–C–C 119 to 121°)", "C3": "1 N at 1.16 Å and 1 Au at 1.90 Å (N–C–Au 178°)", "C4": "1 N at 1.37 Å and 2 C at 1.39 and 1.41 Å", "P": "3 C (1 at 1.80, 1 at 1.81 and 1 at 1.82 Å) and 1 Au at 2.23 Å", "Cl1 and Cl2": "1 Au at 2.27 to 2.31 Å"}, "shortest_distances_of_other_pairs_Å": {"Au–Au": 3.22}, "lowest_mixture_of_other_formulas": [{"formula": "C", "share_of_atoms": 0.402}, {"formula": "C4H12PCl", "space_group": "P6_3mc", "share_of_atoms": 0.385, "formation_energy_eV_per_atom": -0.318, "structure_is_by_analogy": true}, {"formula": "NH4Cl", "space_group": "P-43m", "share_of_atoms": 0.154, "formation_energy_eV_per_atom": -0.706, "structure_is_from": "the Materials Project"}, {"formula": "Au", "share_of_atoms": 0.048}, {"formula": "AuPCl4", "space_group": "P2_1/c", "share_of_atoms": 0.006, "formation_energy_eV_per_atom": -0.766, "structure_is_from": "the Materials Project"}, {"formula": "Au2P3", "space_group": "C2/m", "share_of_atoms": 0.005, "formation_energy_eV_per_atom": -0.143, "structure_is_from": "the Materials Project"}], "energy_above_that_mixture_meV_per_atom": 233}, "measured": ["Measured at an unlisted temperature: a = 9.738 Å, b = 9.838 Å, c = 10.857 Å, α = 77.74°, β = 78.09° and γ = 80.73° (Zhang et al., Organometallics, 2015; COD 4087943). The relaxed volume is 5.8% smaller. In the measured cell, the relaxed fractional coordinates put every atom but H within 0.21 Å of its measured place, and every H within 0.35 Å. A measured place of H is often rough, above all where it was found with X-rays, which hardly see H and put it too near the atom that it is bonded to. One C atom's nearest N in the measured crystal lies at 1.13 Å, and in the relaxed one those two lie 1.17 Å apart. Either the calculation or the measurement may be at fault, since published coordinates are often much less sure than the cell."], "notes_on_the_results": {"notes": ["DFT reaches this structure both by itself and after a learned potential has taken the relaxation's first steps. No distortion of lower symmetry was looked for, except any that an order of spins or orbitals brings, so the crystal may be unstable against one.", "Its volume ends 6% smaller than in the measured structure from which it began. The calculation leaves out thermal and zero-point expansion.", "The strongest bonds, judged by their lengths, form separate Au₂C₁₉PNH₁₄Cl₂ groups, and the shortest contact between those is H–H at 2.13 Å. Between atoms other than H it is Au–Au at 3.22 Å.", "No moments survive from a start with parallel spins.", "The band gap is indirect, from the zone-boundary point k = (0, 0.5, 0) to the zone-boundary point k = (0.5, 0.5, 0). The least direct gap lies at a point near k = (0.23, 0.39, −0.06). Here k is in the reciprocal axes of the conventional cell."]}, "run_times": {"relaxation_and_ground_state": ["The learned potential PET-MAD, first guess at the structure, which DFT may not use (78 atoms): 42 s on 4 vCPUs (Intel Xeon).", "r²SCAN+rVV10 single point, 3 runs (78 atoms): from 16 s to 28 s (both of those: 12 k-points, spin-polarised) on 16 vCPUs (Intel Xeon), summing to 71 s.", "r²SCAN+rVV10 relaxation, 3 runs (78 atoms): from 35 s (48 k-points, 2 steps) to 54 s (12 k-points, 12 steps) on 16 vCPUs, summing to 2.3 min.", "r²SCAN+rVV10 single point with band energies, 3 runs (78 atoms, 12 k-points): from 24 s (bands at 15 k-points) to 41 s (bands at 36 k-points) on 16 vCPUs (Intel Xeon), summing to 1.7 min.", "r²SCAN+rVV10+SOC single point with band energies (78 atoms, 8 k-points, bands at 15 k-points): 1.7 min on 16 vCPUs (Intel Xeon).", "Together these used 1.9 vCPU-hours."]}}